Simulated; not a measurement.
{"formula": "La3Mg7Ag2", "space_group": "R-3m", "property": "orbital make-up of the electronic states", "method": {"name": "r²SCAN, with Löwdin's projections of the states", "program": "our DFT code", "known_error": "In our tests on 61 crystals, our DFT code and VASP agreed within 0.05 eV on a centre and 1 point on a share nine times in ten, but another choice of orbitals often changes a share by 10 to 60% of itself, and typically moves a centre by 0.1 eV, or by 0.3 for an early metal's d and 0.7 for a metal's p."}, "notes": ["Our DFT code projects the states on free atoms' orbitals, made orthogonal by Löwdin's method, and our own script averages over energy, so counts and shares are approximate.", "A shell's centre is the mean energy of the middle 80% of its filled states, over all its element's atoms, and its marks are the means around their 10% and 90% points. Its count includes its share of the bonds, so a formally empty shell has one too.", "Energies are from the Fermi level, and states are counted down to −12 eV, or −17 for La 5d. A shell may have gaps between its marks, so its centre is a mean and needn't be a level. Weight in a distant band can pull a mark far out, and the centre too.", "Densities of states are of both spins, and are converged to about 5%, except beside narrow peaks and in dips. Those at the Fermi level are averaged over about 0.1 eV, so beside a steep edge they take in its tail.", "The d shell of La is wide enough to take in part of the neighbours' states, so its weight in the filled states and at the Fermi level can be too high.", "The f shell of La is empty in the free atom, so its count is mixed in from other states, and its weight in the filled states and at the Fermi level depends much on the projection."], "caution": "Some of these results are doubtful; see the notes after them.", "values": {"filled_shells": {"La 5d": {"electrons_per_atom": 2.7, "centre_eV": -1.15, "lower_mark_eV": -3.5, "upper_mark_eV": -0.2}, "La 4f": {"electrons_per_atom": 0.1, "centre_eV": -0.71, "lower_mark_eV": -2.8, "upper_mark_eV": -0.1}, "Ag 4d": {"electrons_per_atom": 9.9, "centre_eV": -5.17, "lower_mark_eV": -5.5, "upper_mark_eV": -4.6}}, "states_at_the_fermi_level_per_eV_per_atom": 0.8, "mean_states_per_eV_per_atom_in_ranges_from_the_fermi_level": {"−1.5 to 0 eV": 0.6, "−0.3 to 0 eV": 0.78, "0 to 0.3 eV": 0.83, "0 to 1.5 eV": 0.79}, "shares_at_the_fermi_level_percent": {"La 5d": 55, "La 4f": 5, "Ag 4d": 1, "the rest": 40}, "states_at_the_fermi_level_per_eV_per_atom_of_its_element": {"La 5d": 1.74, "La 4f": 0.15, "Ag 4d": 0.035}}, "structure": {"cell": {"a": 6.08, "c": 28.965}, "sites": [["La", "3a", 0, 0, 0], ["La", "6c", 0, 0, 0.1459], ["Mg", "3b", 0, 0, 0.5], ["Mg", "18h", 0.1659, 0.8341, 0.2561], ["Ag", "6c", 0, 0, 0.3339]], "relaxed_in": "r²SCAN", "starting_structure": "a calculated one from the Alexandria database"}, "ground_state": {"method": "r²SCAN", "program": "our DFT code", "energy_above_hull_meV_per_atom": 36, "magnetic_order": "none"}, "notes_on_the_results": {"notes": ["Within 1.5 eV of the Fermi level the density of states, per eV and atom and averaged over about 0.1 eV, is highest (2.23) at the upper end of that range. Within 1.5 eV of the Fermi level it is lowest (0.33) at −1.20 eV.", "The rest of the states lies in shells that aren't named, such as most elements' outer s, or in no orbital, as between the atoms. At the Fermi level it is so large that the named shells are a poor description. Most metals' empty p shells aren't projected on, so their neighbours' counts and shares take in part of that weight."]}, "run_times": {"this_property": ["Our DFT code, r²SCAN single point with density of states (12 atoms, 7×7×7 k-mesh, 13×13×13 k-mesh for the density of states): 42 s on 16 vCPUs (AMD EPYC)."]}}